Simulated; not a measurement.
{"material": "amorphous Al₀.₆Mg₀.₄O₁.₃ on monolayer WS₂", "family": "amorphous insulators on monolayer channels", "design": {"channel": "WS2", "host": "Al", "guest": "Mg", "share": 0.4, "nitrogen": 0}, "what": "band alignment of amorphous Al₀.₆Mg₀.₄O₁.₃ and monolayer WS₂, as the mean of 16 stacks", "method": "A stack is periodic, with one perfect trigonal prismatic sheet of 12 formula units between the two faces of a film of the insulator. The film was melted and quenched alone by the learned potential PET-MAD, with every mass set to 25 u, and four hydrogens on each face, which extra anions balance (two H₂O in an oxide). Restraints kept it within 21 Å, the anions apart, and each hydrogen on an anion near its face. That potential, with D3's dispersion, laid the sheet on the film and set the stack's height. Then r²SCAN+rVV10 relaxed its atoms for up to about eight steps at Γ, and r²SCAN at one other k-point lined up the sheet and the film's middle by the potentials at their atoms. The insulator's edges are medians over 6 cells of the glass alone, which PET-MAD quenched and r²SCAN relaxed. They are from PBE0 with 1/ε∞ of exact exchange, in one snapshot of PET-MAD's zero-point and 300 K vibrations. The sheet is cut from the 2H crystal, as r²SCAN+rVV10 relaxes that. Its edges are the free sheet's in HSE06, each moved as spin–orbit coupling moves r²SCAN's. The code is our DFT code, but for the crystal, the spin–orbit shifts and the glass's ε∞, which are VASP's. The optical permittivity is from r²SCAN in VASP.", "check_against_measurements": {"summary": "This method failed its check, against 20 barriers for holes by photoemission on MoS₂ and WS₂ of one or more layers. A change of insulator was 1.31 eV off (root mean square), where 0.5 was allowed and predicting no change gives 1.28. The values were 1.0 eV off, and the worst, one each of TiO₂ and ZnO, 2.5 eV. Three changes of channel on silica were 0.95 eV off, against 0.57. Six conduction edges by internal photoemission were from 0.4 eV too low to 1.4 eV too high. These figures are from before hydrogen was tethered to the anions in the melt. The channel's gap, which the barrier for electrons subtracts, is unchecked, as are the density, the permittivity and the bonds.", "properties": {}}, "caveats": ["The barriers rest on the dipoles of the film's faces, which the potential and the assumed amount of hydrogen set, and the standard errors leave that out. The potential feels no long-range field, and nothing keeps a film unpolarised. So a stack's barriers are for the film's middle, between faces whose own can differ by 2 eV. An insulator that is grown on a sheet may meet it quite differently, and its screening of the sheet's gap isn't included.", "A stack has a gap if r²SCAN gives it over 0.3 eV at its one k-point. The others are averaged in, and the mean is unsound if they are the majority.", "By our own rule, a cell is partly crystallised if its cations' strongest Bragg peak is over half a perfect crystal's. Glassy ones have 0.15 to 0.4 of it, and some lie between.", "The hybrid's gaps of these glasses can miss those of real films by about 2 eV either way. Silica's is 9.9 eV against a measured 8.9 (Afanas'ev and Stesmans, 2000).", "The quick quench leaves defects in some films, such as molecules of water, or silicon with under four anions."], "against_photoemission": "This very pair wasn't compared. In the check's Al₂O₃ on monolayer WS₂, the barrier for holes is 0.32 eV above one group's measured value. This design may miss by another amount.", "percent_of_stacks_with_a_gap": 100.0, "channel_gap_ev": 2.09, "values": {"electron_barrier_ev": 2.429, "hole_barrier_ev": 2.337, "insulator_gap_ev": 6.855, "density_g_cm3": 2.862, "optical_permittivity": 2.675}, "standard_errors_of_sampling": {"electron_barrier_ev": 0.133, "hole_barrier_ev": 0.108, "insulator_gap_ev": 0.092, "density_g_cm3": 0.029, "optical_permittivity": 0.014}, "standard_deviation_between_stacks_ev": 0.363, "with_the_glass_edges_from": {"r2scan": {"electron_barrier_ev": 1.641, "hole_barrier_ev": 0.361}, "hse06": {"electron_barrier_ev": 1.843, "hole_barrier_ev": 1.198}, "dielectric_dependent_pbe0_at_rest": {"electron_barrier_ev": 2.543, "hole_barrier_ev": 2.433}}, "partly_crystallised_but_counted_with_the_rest": {"stacks": "0 of 16", "cells_of_the_glass": "0 of 6"}, "estimate_for_four_sheets": {"how": "No such stack was calculated. Four free sheets' edges are placed by the potentials at their outermost sheet's atoms, in the monolayer's line-up. They are from a 6×6 k-mesh, which can widen the gap by about 0.1 eV.", "electron_barrier_ev": 2.464, "hole_barrier_ev": 2.718, "channel_gap_ev": 1.674}, "definitions": "The barrier for holes is the channel's valence edge less the insulator's, and that for electrons is the insulator's conduction edge less the channel's. By our own rule, the glass's valence edge passes over one filled level for every 20 anions, which in oxides usually puts it 0.2 to 0.7 eV under the highest, and with nitrogen can put it further. Its conduction edge passes over up to as many empty levels that are spread over fewer than ten atoms.", "run_times": ["r²SCAN and HSE06 on the channel in our DFT code, 2 runs (3 to 12 atoms): 22 to 28 s each on 16 vCPUs (AMD EPYC, Intel Xeon).", "melt, quench and vibrations of the glass with PET-MAD, 6 runs (131 atoms): 1,795 to 3,274 s each on 4 vCPUs (AMD EPYC, Intel Xeon).", "r²SCAN relaxation of the glass in our DFT code, 6 runs (131 atoms): 74 to 202 s each on 16 vCPUs (AMD EPYC, Intel Xeon).", "levels of the glass in our DFT code, once with HSE06 and twice with dielectric-dependent PBE0, 6 runs (131 atoms): 227 to 406 s each on 16 vCPUs (AMD EPYC).", "melt and quench of the film with PET-MAD, 16 runs (150 atoms): 1,201 to 4,047 s each on 4 vCPUs (AMD EPYC, Intel Xeon).", "relaxation of the sheet on the film with PET-MAD and D3, 16 runs (186 atoms): 597 to 1,230 s each on 4 vCPUs (AMD EPYC).", "r²SCAN+rVV10 relaxation of the stack in our DFT code, 16 runs (186 atoms): 49 to 216 s each on 16 vCPUs (AMD EPYC, Intel Xeon)."]}